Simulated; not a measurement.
{"formula": "Ti2Ni2Sb", "space_group": "P4/mbm", "property": "Bader charges", "method": {"name": "r²SCAN, with Bader's analysis of the density", "program": "our DFT code", "known_error": "In our tests on over 100 crystals, our DFT code's and VASP's mean charges of an element differed by 0.01 e in the median, and by about 0.3 e at most, in perchlorates, where our DFT code's match a calculation with all the electrons."}, "notes": ["A Bader charge is not an oxidation state: in a salt it's usually smaller, and in an alloy it also counts how the atoms share the space.", "Our own script averages the atoms' charges, and gives any maximum of the density on a bond between two like atoms of a non-metal or metalloid to those atoms.", "Electrons between the atoms, as in an electride, count as an atom's unless the density has a maximum there.", "The values leave out spin–orbit coupling."], "structure": {"cell": {"a": 6.604, "c": 3.411}, "sites": [["Ti", "4g", 0.1649, 0.6649, 0], ["Ni", "4h", 0.3731, 0.8731, 0.5], ["Sb", "2b", 0, 0, 0.5]], "relaxed_in": "r²SCAN", "starting_structure": "a calculated one from the Alexandria database"}, "values": {"mean_charges_e": {"Ti": 1.38, "Ni": -1.07, "Sb": -0.62}, "mean_basin_volumes_Å3": {"Ti": 10.4, "Ni": 15.5, "Sb": 22.7}}, "ground_state": {"method": "r²SCAN", "program": "our DFT code", "energy_above_hull_meV_per_atom": 102, "magnetic_order": "none"}, "run_times": {"this_property": ["Our DFT code, r²SCAN single point with Bader charges (10 atoms, 576 k-points): 60 s on 4 vCPUs (Intel Xeon)."]}}